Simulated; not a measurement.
{"formula": "PdAg6Au", "space_group": "P-6m2", "property": "plasma frequency and Fermi velocity", "method": {"name": "r²SCAN", "program": "The DFT code and BoltzTraP2 26.3.1", "known_error": "In our tests on 28 metals, its plasma frequencies missed the measured ones by 13% in the median and were mostly too high, most of all in the magnets Fe and FeSn, at 1.7 and 2.6 times the measured."}, "notes": ["BoltzTraP2 interpolated the bands from 300 irreducible k-points. The sums over the Fermi surface are at 300 K, without spin–orbit coupling. The plasma frequency is Drude's, unscreened. All electrons are taken to have one mean free path λ, which isn't calculated. Correlations that make electrons heavier are left out."], "values": {"plasma_frequency_eV": 6.75, "rms_fermi_velocity_1e5_m_per_s": 11.2, "resistivity_times_mean_free_path_1e-16_ohm_m2": 12.6, "lowest_plasma_frequency_eV": 6.47, "highest_plasma_frequency_eV": 7.28, "resistivity_times_mean_free_path_along_best_axis_1e-16_ohm_m2": 11.1, "resistivity_times_mean_free_path_along_worst_axis_1e-16_ohm_m2": 13.6}, "structure": {"cell": {"a": 5.752, "c": 4.742}, "sites": [["Pd", "1a", 0, 0, 0], ["Ag", "3j", 0.5003, 0.4997, 0], ["Ag", "3k", 0.8349, 0.1651, 0.5], ["Au", "1d", "1/3", "2/3", 0.5]], "relaxed_in": "r²SCAN", "starting_structure": "a calculated one from the Alexandria database"}, "ground_state": {"method": "r²SCAN", "program": "dft", "energy_above_hull_meV_per_atom": 14, "magnetic_order": "none"}, "notes_on_the_results": {"notes": ["The plasma frequency is 6.47 eV in the ab plane and 7.28 along c, with a root mean square of 6.75. On their own k-mesh, these sums have 0.24 states per eV and atom at the Fermi level.", "The resistivity times λ is 13.6 × 10⁻¹⁶ Ω m² in the ab plane and 11.1 along c, with a harmonic mean of 12.6.", "The remaining notes are on the crystal's structure and ground state.", "The crystal lies 14 meV per atom above another structure of this formula, one from Alexandria in space group P4/mmm."]}, "run_times": {"this_property": ["r²SCAN single point with band energies, 2 runs (8 atoms, 441 k-points): 22 s (bands at 60 k-points) and 33 s (bands at 152 k-points) on 4 vCPUs (AMD EPYC).", "r²SCAN single point with band energies, 3 runs (8 atoms, 441 k-points): from 19 s to 27 s (both of those: bands at 320 k-points) on 16 vCPUs, summing to 67 s.", "BoltzTraP2, band interpolation and Boltzmann transport, 3 runs (8 atoms, 5 bands): from 11 s (152 irreducible k-points) to 14 s (300 irreducible k-points) on 4 vCPUs (Intel Xeon), summing to 37 s.", "Together these used 24 vCPU-minutes."]}}